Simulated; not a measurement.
{"formula": "AgVO(AsO4)", "space_group": "C2/c", "property": "infrared spectrum", "method": {"name": "r²SCAN+U (U = 1 eV on V), from the harmonic vibrations at Γ and the Born charges, with those charges from Berry phases, and with the electronic permittivity in HSE06", "program": "dft", "known_error": "In our tests of r²SCAN on 200 measured infrared and Raman lines of 41 crystals, half of the frequencies were within 1.6% and nine in ten within 7%, soft ones worst, but no intensity was compared with a measurement; none of those tests was on a magnet."}, "notes": ["In our tests HSE06's electronic permittivity was 5% below the measured one in MnO, and 7 to 25% below PBEsol+U's in four oxides.", "By symmetry, the optical modes are 9Ag + 12Bg, seen in Raman spectra alone; and 11Au + 13Bu, seen in infrared spectra alone.", "Only a few kinds of bond are examined in naming a mode's motion, so it may also stretch others.", "The lines are at their harmonic, transverse frequencies, and a negative one is imaginary. Stability away from Γ wasn't calculated. Intensities are areas, averaged over directions and for a mole of the formula as it's written. A relative one has the largest as 100, and is null where symmetry forbids the line. Brackets give the direction of the field that is absorbed. Only the main shares of the kinetic energy are given.", "The remaining notes are on the crystal's structure and ground state.", "r²SCAN+U can choose the wrong magnetic order, or give one to a crystal that really has none.", "A U can give moments to a compound with one d electron that really has none, as it does the metal SrVO₃, and VO₂, whose ions really pair."], "caution": "Some of these results are doubtful; see the notes after them.", "structure": {"cell": {"a": 6.691, "b": 8.902, "c": 7.015, "beta": 113.73}, "sites": [["Ag", "4e", 0, 0.3289, 0.25], ["V", "4a", 0, 0, 0], ["As", "4e", 0, 0.6864, 0.25], ["O", "4e", 0, 0.0547, 0.25], ["O", "8f", 0.1081, 0.2047, 0.6161], ["O", "8f", 0.1913, 0.4282, 0.9176]], "relaxed_in": "r²SCAN+U (U = 1 eV on V)", "starting_structure": "a calculated one from the Alexandria database"}, "values": {"infrared_active_lines": 24, "strongest_line_cm-1": null, "as_calculated_for_the_unstable_structure": {"strongest_line_cm-1": null, "its_intensity_km_per_mol": null, "total_intensity_km_per_mol": 14587, "highest_polar_longitudinal_frequency_cm-1": 916, "lines": [{"frequency_cm-1": -344, "symmetry": "Bu (⊥ b)", "relative_intensity": 100, "raman_active": false, "kinetic_energy": "V 59%, O 39%"}, {"frequency_cm-1": 51, "symmetry": "Bg", "relative_intensity": null, "raman_active": true, "kinetic_energy": "Ag 94%"}, {"frequency_cm-1": 71, "symmetry": "Bu (⊥ b)", "relative_intensity": 0, "raman_active": false, "kinetic_energy": "Ag 64%"}, {"frequency_cm-1": 72, "symmetry": "Bg", "relative_intensity": null, "raman_active": true, "kinetic_energy": "O 52%, As 24%, Ag 24%"}, {"frequency_cm-1": 97, "symmetry": "Ag", "relative_intensity": null, "raman_active": true, "kinetic_energy": "Ag 86%"}, {"frequency_cm-1": 112, "symmetry": "Bg", "relative_intensity": null, "raman_active": true, "kinetic_energy": "Ag 70%, O 25%"}, {"frequency_cm-1": 122, "symmetry": "Bu (⊥ b)", "relative_intensity": 0, "raman_active": false, "kinetic_energy": "Ag 61%, As 17%"}, {"frequency_cm-1": 128, "symmetry": "Au (∥ b)", "relative_intensity": 0, "raman_active": false, "kinetic_energy": "Ag 60%, As 18%"}, {"frequency_cm-1": 160, "symmetry": "Bu (⊥ b)", "relative_intensity": 2, "raman_active": false, "kinetic_energy": "O 75%, V 21%"}, {"frequency_cm-1": 163, "symmetry": "Ag", "relative_intensity": null, "raman_active": true, "kinetic_energy": "O 58%, As 29%"}, {"frequency_cm-1": 165, "symmetry": "Bg", "relative_intensity": null, "raman_active": true, "kinetic_energy": "O 72%, As 23%"}, {"frequency_cm-1": 167, "symmetry": "Au (∥ b)", "relative_intensity": 0, "raman_active": false, "kinetic_energy": "O 62%, V 34%"}, {"frequency_cm-1": 202, "symmetry": "Bu (⊥ b)", "relative_intensity": 2, "raman_active": false, "kinetic_energy": "O 52%, V 30%, As 17%"}, {"frequency_cm-1": 215, "symmetry": "Bg", "relative_intensity": null, "raman_active": true, "kinetic_energy": "As 63%, O 31%"}, {"frequency_cm-1": 230, "symmetry": "Au (∥ b)", "relative_intensity": 8, "raman_active": false, "kinetic_energy": "O 75%, V 18%"}, {"frequency_cm-1": 238, "symmetry": "Ag", "relative_intensity": null, "raman_active": true, "kinetic_energy": "O 76%, As 23%"}, {"frequency_cm-1": 260, "symmetry": "Au (∥ b)", "relative_intensity": 0, "raman_active": false, "kinetic_energy": "O 73%, V 24%"}, {"frequency_cm-1": 268, "symmetry": "Bu (⊥ b)", "relative_intensity": 5, "raman_active": false, "kinetic_energy": "O 85%"}, {"frequency_cm-1": 281, "symmetry": "Bg", "relative_intensity": null, "raman_active": true, "kinetic_energy": "O 95%"}, {"frequency_cm-1": 284, "symmetry": "Bu (⊥ b)", "relative_intensity": 2, "raman_active": false, "kinetic_energy": "O 65%, V 27%"}, {"frequency_cm-1": 295, "symmetry": "Bu (⊥ b)", "relative_intensity": 8, "raman_active": false, "kinetic_energy": "O 48%, V 37%"}, {"frequency_cm-1": 299, "symmetry": "Ag", "relative_intensity": null, "raman_active": true, "kinetic_energy": "O 97%"}, {"frequency_cm-1": 314, "symmetry": "Bg", "relative_intensity": null, "raman_active": true, "kinetic_energy": "O 82%, As 18%"}, {"frequency_cm-1": 319, "symmetry": "Au (∥ b)", "relative_intensity": 2, "raman_active": false, "kinetic_energy": "V 46%, O 45%"}, {"frequency_cm-1": 334, "symmetry": "Bu (⊥ b)", "relative_intensity": 9, "raman_active": false, "kinetic_energy": "V 50%, O 31%, As 18%"}, {"frequency_cm-1": 361, "symmetry": "Au (∥ b)", "relative_intensity": 2, "raman_active": false, "kinetic_energy": "O 70%, V 30%"}, {"frequency_cm-1": 369, "symmetry": "Ag", "relative_intensity": null, "raman_active": true, "kinetic_energy": "O 96%"}, {"frequency_cm-1": 392, "symmetry": "Bu (⊥ b)", "relative_intensity": 0, "raman_active": false, "kinetic_energy": "O 87%"}, {"frequency_cm-1": 394, "symmetry": "Ag", "relative_intensity": null, "raman_active": true, "kinetic_energy": "O 86%"}, {"frequency_cm-1": 405, "symmetry": "Au (∥ b)", "relative_intensity": 0, "raman_active": false, "kinetic_energy": "O 58%, V 23%, As 19%"}, {"frequency_cm-1": 409, "symmetry": "Bg", "relative_intensity": null, "raman_active": true, "kinetic_energy": "O 86%"}, {"frequency_cm-1": 450, "symmetry": "Au (∥ b)", "relative_intensity": 3, "raman_active": false, "kinetic_energy": "O 82%"}, {"frequency_cm-1": 454, "symmetry": "Bg", "relative_intensity": null, "raman_active": true, "kinetic_energy": "O 89%"}, {"frequency_cm-1": 460, "symmetry": "Ag", "relative_intensity": null, "raman_active": true, "kinetic_energy": "O 96%"}, {"frequency_cm-1": 481, "symmetry": "Bu (⊥ b)", "relative_intensity": 3, "raman_active": false, "kinetic_energy": "O 76%"}, {"frequency_cm-1": 541, "symmetry": "Au (∥ b)", "relative_intensity": 0, "raman_active": false, "kinetic_energy": "V 78%, O 21%"}, {"frequency_cm-1": 685, "symmetry": "Bg", "relative_intensity": null, "raman_active": true, "kinetic_energy": "O 89%"}, {"frequency_cm-1": 745, "symmetry": "Bu (⊥ b)", "relative_intensity": 8, "raman_active": false, "kinetic_energy": "O 81%, As 19%", "motion": "stretches As–O"}, {"frequency_cm-1": 752, "symmetry": "Au (∥ b)", "relative_intensity": 13, "raman_active": false, "kinetic_energy": "O 83%, As 17%", "motion": "stretches As–O"}, {"frequency_cm-1": 778, "symmetry": "Ag", "relative_intensity": null, "raman_active": true, "kinetic_energy": "O 86%", "motion": "stretches As–O"}, {"frequency_cm-1": 778, "symmetry": "Bg", "relative_intensity": null, "raman_active": true, "kinetic_energy": "O 83%, As 17%", "motion": "stretches As–O"}, {"frequency_cm-1": 784, "symmetry": "Bu (⊥ b)", "relative_intensity": 13, "raman_active": false, "kinetic_energy": "O 84%, As 16%", "motion": "stretches As–O"}, {"frequency_cm-1": 845, "symmetry": "Au (∥ b)", "relative_intensity": 1, "raman_active": false, "kinetic_energy": "O 96%", "motion": "stretches As–O"}, {"frequency_cm-1": 857, "symmetry": "Ag", "relative_intensity": null, "raman_active": true, "kinetic_energy": "O 98%", "motion": "stretches As–O"}, {"frequency_cm-1": 884, "symmetry": "Bg", "relative_intensity": null, "raman_active": true, "kinetic_energy": "O 91%", "motion": "stretches As–O"}]}}, "ground_state": {"method": "r²SCAN+U", "program": "dft", "energy_above_hull_meV_per_atom": 14, "magnetic_order": "antiferromagnetic", "kind_of_order_is_decided_in_this_method": false}, "notes_on_the_results": {"notes": ["The mode at 344i cm⁻¹ would give the strongest line if its frequency were real. No line or strength counts as a value, since the structure is unstable.", "The Born charges, as means over directions and each element's atoms, are 1.39 for Ag, 7.09 for V, 4.16 for As and −2.53 for O. A line's dipole needn't follow from the mean Born charges, since their principal values run from 4.09 to 12.05 for V and from −9.79 to −1.01 for O.", "An imaginary frequency means that in r²SCAN+U the crystal would distort along that vibration. Moving the atoms along the vibration at 344i cm⁻¹ would lower the space group to Cc.", "The remaining notes are on the crystal's structure and ground state.", "The crystal lies 14 meV per atom above another structure of this formula, one built by analogy with a form of NaVAsO₅, in space group P2_1/c.", "The magnetic order is undecided, since the lowest states are too close to rank with confidence."]}, "run_times": {"this_property": ["r²SCAN+U finite-difference Γ-point phonons with their ground state (32 atoms, 120 k-points, spin-polarised): 22 min on 16 vCPUs (AMD EPYC).", "r²SCAN+U single point with Berry-phase polarisation, 25 runs (32 atoms, 180 k-points, spin-polarised): 43 s to 5.6 min each on 16 vCPUs, summing to 68 min.", "HSE06 single point (32 atoms, 24 k-points, spin-polarised): 11 min on 16 vCPUs (Intel Xeon).", "HSE06 DFPT permittivity and Born charges with their ground state (32 atoms, 24 k-points, further k-points of its own for the field's response, spin-polarised): 30 min on 32 vCPUs (Intel Xeon).", "Together these used 43 vCPU-hours."]}}